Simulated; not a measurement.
{"formula": "CuCr5S8", "space_group": "F-43m", "property": "plasma frequency and Fermi velocity", "method": {"name": "r²SCAN", "program": "The DFT code and BoltzTraP2 26.3.1", "known_error": "In our tests on 28 metals, its plasma frequencies missed the measured ones by 13% in the median and were mostly too high, most of all in the magnets Fe and FeSn, at 1.7 and 2.6 times the measured."}, "notes": ["BoltzTraP2 interpolated the bands from 84 irreducible k-points. The sums over the Fermi surface are at 300 K, without spin–orbit coupling. The plasma frequency is Drude's, unscreened. All electrons are taken to have one mean free path λ, which isn't calculated. Correlations that make electrons heavier are left out.", "These are the figures of the magnetic order that is given, and can change much with that order.", "The remaining notes are on the crystal's structure and ground state.", "Without a U, r²SCAN can turn an insulating sulfide or selenide with moments into a metal, as r²SCAN did GaV₄S₈ in our tests, though most such metals had no gap in HSE06 either.", "r²SCAN can give a metal moments that are too large, or that the real one lacks, and can choose the wrong order.", "r²SCAN's large moments on Cr made several metals' volumes over 5% too large in our tests."], "caution": "The crystal's structure or ground state is in some doubt; see the notes after the results.", "structure": {"cell": {"a": 9.95}, "sites": [["Cu", "4a", 0, 0, 0], ["Cr", "4c", 0.25, 0.25, 0.25], ["Cr", "16e", 0.6277, 0.6277, 0.6277], ["S", "16e", 0.3841, 0.3841, 0.3841], ["S", "16e", 0.8673, 0.8673, 0.8673]], "relaxed_in": "r²SCAN", "starting_structure": "a calculated one, made by putting other elements into a structure from the Materials Project or the Crystallography Open Database and relaxing it with the learned potential PET-OMat"}, "values": {"plasma_frequency_eV": 1.23, "rms_fermi_velocity_1e5_m_per_s": 1.75, "resistivity_times_mean_free_path_1e-16_ohm_m2": 64.6, "spin_polarisation_of_current_percent": 100}, "ground_state": {"method": "r²SCAN", "program": "dft", "energy_above_hull_meV_per_atom": 15, "magnetic_order": "ferromagnetic"}, "notes_on_the_results": {"notes": ["The mean plasma frequency is 1.23 eV for the majority spin and 0.00 eV for the minority spin, which add in squares. In these sums the two spins have 0.33 and 0.00 states per eV and atom. With one relaxation time, the current's spin polarisation is 100%, in favour of the majority spin.", "The remaining notes are on the crystal's structure and ground state.", "The Cr ions lie on a symmetry axis and, by a rough count from the net moment, may have their d level partly filled, and no run started from a Jahn–Teller distortion that alternates from ion to ion. So r²SCAN could have missed a gap that needs such a distortion, or an order of the orbitals or charges.", "The ground state's Fermi level lies about 0.6 eV below a gap of about 0.4 eV, with 2 holes between them for every 14 atoms."]}, "run_times": {"this_property": ["r²SCAN single point with band energies, 5 runs (14 atoms, 8×8×8 k-mesh, spin-polarised): from 18 s (bands at 20 k-points) to 64 s (bands at 320 k-points) on 16 vCPUs (AMD EPYC), summing to 3.2 min.", "BoltzTraP2, band interpolation and Boltzmann transport, 3 runs (14 atoms, 5 bands): from 3 s (20 irreducible k-points) to 4 s (45 irreducible k-points) on 4 vCPUs, summing to 10 s.", "Together these used 51 vCPU-minutes."]}}